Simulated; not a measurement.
{"formula": "BaTe2O6", "space_group": "Cmcm", "property": "point defect", "of": {"defect": "C on O's site", "site": ["O", "4c", 0, 0.953, 0.25]}, "method": {"name": "r²SCAN supercell at one k-point, searched from several starting structures in PBEsol, corrected for its size, and set against HSE06's band edges", "program": "VASP 6.6.1, with our DFT code for the band edges and the permittivity, and pydefect 0.10.1 for the correction", "known_error": "Twenty-four acceptors' levels were 0.26 eV from measured ones on average, and mostly too deep; formation energies were 0.5 eV off for Schottky and Frenkel pairs, nearly all in halides, and a like calculation of neutral oxygen vacancies was 0.8 eV off."}, "notes": ["The remaining notes are on the crystal's structure and ground state.", "The gap in r²SCAN is typically 20 to 30% too narrow, by our tests."], "caution": "Some of these results are doubtful; see the notes after them.", "structure": {"cell": {"a": 5.598, "b": 12.87, "c": 7.363}, "sites": [["Ba", "4c", 0, 0.2796, 0.25], ["Te", "4a", 0, 0, 0], ["Te", "4c", 0, 0.5852, 0.25], ["O", "4c", 0, 0.7272, 0.25], ["O", "4c", 0, 0.953, 0.25], ["O", "16h", 0.2362, 0.1051, 0.0449]], "relaxed_in": "r²SCAN", "starting_structure": "a calculated one from the Materials Project"}, "values": {"stable_charges": null, "transition_levels": null, "formation_energy_with_fermi_level_at_valence_band_top_eV": null, "formation_energy_with_fermi_level_in_mid_gap_eV": null}, "ground_state": {"method": "r²SCAN", "program": "our DFT code", "energy_above_hull_meV_per_atom": 0, "magnetic_order": "none"}, "notes_on_the_results": {"notes": ["Charges from +4 to −2 were calculated, in a supercell of 72 atoms whose images lie 10.2 Å apart. There, at one mean-value k-point, away from Γ, VASP relaxed 22 defect structures with PBEsol, and then, with r²SCAN, the best at each charge that the defect held. A relaxation stops, often at its first step in the second functional, once it is predicted to gain under 4 meV more in the first or 8 meV in the second, and that gain is counted. One that runs out of steps may have up to 50 meV left. The size correction (after Kumagai and Oba) uses a static permittivity of 10 to 38 by axis. Of three sites it is on the one that is lowest at a charge of −2, by 0.17 and 1.87 eV in PBEsol. Its other charges were started only there, and on another site its levels may differ.", "The band edges are HSE06's, by our DFT code, 3.3 eV apart. Aligned by the mean electrostatic potential, HSE06's valence-band top lies 0.57 eV below r²SCAN's, and its conduction-band bottom 0.30 eV above r²SCAN's, whose gap is 2.46 eV with the supercell's settings. These values leave out spin–orbit coupling, which hardly changes the ground state's gap. Unless it is said below, a deep level stays put while those edges move, so its depth changes by that edge's shift.", "The defect's levels aren't settled, since at a charge of +4 a run didn't finish or didn't settle, and at a charge of −1 the whole cell rearranged. Started from the same rearrangement, the perfect supercell gains nothing that matters in PBEsol, so the rearrangement is the defect's own, and reaches too far for this cell.", "The study goes on without counting those runs of the defect, so none of the numbers below is settled. As the Fermi level rises through the gap, the defect's charge goes from +4 to +3, then +1, then −2. (+4/+3) lies 0.76 eV above the valence-band top and 2.57 eV below the conduction-band bottom. (+3/+1) lies 1.18 eV above the valence-band top and 2.15 eV below the conduction-band bottom. It takes more than one electron at once (negative U), and there the charge +2 lies 0.63 eV higher. (+1/−2) isn't settled: at a charge of 0, a further electron may well be held like the one before it, but this method can't show by how much. Whatever that state's energy, the charges +1 and −1 cross 2.98 eV above the valence-band top and 0.35 eV below the conduction-band bottom, so the donor level is at least that deep. The charge of −2 may not be stable at all, since the state at a charge of 0 may lie lower. But one of the defect's orbitals is on the border between those that move with their band edge and those that don't, which leaves its formation energy unsettled.", "At a charge of −2, it has 2 O at 1.24 to 1.30 Å, where O had 2 Te at 1.94 Å (of which 2 Te are now 2.58 to 3.10 Å away), and lies 1.7 Å off the site, and one O atom has moved 1.6 Å off its site. At a charge of +1, with one unpaired electron, it has 3 O at 1.27 to 1.33 Å, where O had 2 Te at 1.94 Å (of which 2 Te are now 3.00 to 3.61 Å away), and lies 2.1 Å off the site, and 2 O atoms have moved 1.0 to 1.2 Å off their sites. At a charge of +3, with one unpaired electron and 51% of the atoms' spin on one Te and two O, it has 2 O at 1.22 Å, where O had 2 Te at 1.94 Å (of which 2 Te are now 2.41 to 3.63 Å away), and lies 0.6 Å off the site, and one Te atom has moved 2.1 Å away from the defect's site. At a charge of +4, it has 2 O at 1.23 Å, where O had 2 Te at 1.94 Å (of which 2 Te are now 2.33 to 3.28 Å away), and lies 0.5 Å off the site, and one Te atom has moved 2.1 Å away from the defect's site.", "Formation energy, not settled: 4.52 eV with the Fermi level in mid-gap (−0.27 eV at the valence-band top and 4.32 eV at the conduction-band bottom), under the conditions of growth that favour the defect most, with chemical potentials, counted from the elements at 0 K, of −2.38 eV for C and −1.12 eV for O, in equilibrium with solid BaCO₃ from the Materials Project and solid BaTe₃O₇ from the Materials Project. Where the energy is below zero, the defect would form until it had moved the Fermi level.", "At a charge of +4 the defect can capture an electron from the conduction-band bottom, which frees 2.57 eV. Its luminescence isn't settled, since its levels aren't, so these numbers are only for information. The atoms then move, by 10.4 amu^½ Å in mass-weighted distance, and give 1.57 eV to phonons, so the emission peaks at 1.00 eV. By the forces that set off that motion, the phonons' mean energy is 40 meV, and so the Huang–Rhys factor is 39. That makes the band 0.59 eV wide at half its height in the cold, and 0.73 eV at 300 K. The two states' parabolas cross 0.16 eV up, which is the classical barrier to capture without light. Any error in HSE06's gap passes into these energies.", "At a charge of +4 and −1 at least one starting structure didn't settle, or rearranged the whole cell, and is left out.", "These further numbers aren't settled. Another state at a charge of −1 isn't counted, since the whole cell rearranged. If it is counted, then by r²SCAN's own states, at +4, +3, +2, +1, 0, −1 and −2, (+1/−1) lies 1.08 eV below the conduction-band bottom, and (+1/0) lies 0.15 eV inside the conduction band.", "At a charge of +1 it has moved so far that it is really an interstitial beside a vacancy. Only the nearest neighbours are listed, so longer bonds may be left out."]}, "run_times": {"this_property": ["Our DFT code, r²SCAN single point (18 atoms, 45 k-points): 13 s on 4 vCPUs (AMD EPYC).", "Our DFT code, HSE06 single point with band energies (18 atoms, 45 k-points, bands at 2 k-points): 80 s on 16 vCPUs (AMD EPYC).", "Our DFT code, r²SCAN single point with band energies (18 atoms, 96 k-points, bands at 4 k-points): 17 s on 4 vCPUs (AMD EPYC).", "Our DFT code, r²SCAN DFPT Γ-point phonons, permittivity and Born charges with their ground state (18 atoms, 72 k-points, further k-points of its own for the field's response): 59 s on 16 vCPUs (AMD EPYC).", "pydefect, finite-size charge corrections, 29 runs: 2 to 3 s each on 4 vCPUs, summing to 65 s.", "Its runs, timed or not, include those on the perfect crystal, and any on an element, but not those behind its hull of competing phases."]}}